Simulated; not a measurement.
{"series": "Core levels after adsorption of HCOOH on β-Ga₂O₃(010)", "what_changes": "how the surface is ended", "about": "These values are gathered from the members' own records, and the series may have further members that aren't given here. A pair of members is compared in the methods that have both. The methods disagree on it if two put it in opposite orders, each by more than any stated margin, and it's otherwise too close to tell if one is within that margin. Signs are counted likewise. A percentage is null where the mean size is within the margin. Agreement between methods doesn't show that they're right.", "quantities": [{"quantity": "O 1s binding energy from the clean face's vacuum level, in eV", "methods_and_checks": ["Plane-wave PAW DFT in VASP 6.6.1, as the difference of total energies with and without a core hole, corrected on a surface for the hole's periodic images. Each functional takes the same structure, which r²SCAN+rVV10 in our DFT code relaxed, mostly from a learned potential's proposal. Each element's binding energies are tied to one measured line, so the functionals' agreement on their size shows little, and it's their changes between members that test them. The runs have a frozen core, and on our test molecules r²SCAN's 2p shifts of Al, Si, P and S were on average 6 to 7% larger than all-electron PySCF's, by up to 0.6 eV, and some metals' were off by as large a share or more. A small shift whose initial- and final-state parts nearly cancel can be off by a larger one. A member with unlike atoms of an element gives the sort that its note names. Unless the quantity names an element, that atom can be of another element from one member to the next, as the one that binds comes first. Outside metals each face has its own zero, its vacuum level, so a change of binding energy between faces includes that of their potentials, and spectra wouldn't show it as it stands. Members can differ in their site and coverage, and their own records have the known errors."], "members": [{"member": "bare β-Ga₂O₃(010)", "note": "1s of O in HCOOH, bonded to C, and to 2 Ga of the surface; its sort is unchecked against measurements", "r²SCAN": 537.44, "HSE06": 537.41, "PBEsol": 537.52}, {"member": "hydroxylated β-Ga₂O₃(010), with 5.8 terminal OH and 5.8 bridging OH per nm²", "note": "1s of O in HCOOH, bonded to C, and to Ga of the surface; its own record has a doubt; its sort is unchecked against measurements", "r²SCAN": 537.82, "HSE06": 537.8, "PBEsol": 537.81}], "agreement": {"margin": 0.1, "all methods": {"on_each_member's_sign": {"agree": 2, "disagree": 0}, "on_each_pair's_order": {"agree": 1, "disagree": 0}}, "HSE06 against r²SCAN": {"on_each_member's_sign": {"agree": 2, "disagree": 0}, "on_each_pair's_order": {"agree": 1, "disagree": 0}, "mean_difference": -0.025, "mean_absolute_difference_as_percent_of_the_mean_size": 0.0, "mean_absolute_difference_in_changes_between_members_as_percent_of_their_mean_size": 2.6}, "PBEsol against r²SCAN": {"on_each_member's_sign": {"agree": 2, "disagree": 0}, "on_each_pair's_order": {"agree": 1, "disagree": 0}, "mean_difference": 0.035, "mean_absolute_difference_as_percent_of_the_mean_size": 0.0, "mean_absolute_difference_in_changes_between_members_as_percent_of_their_mean_size": 23.7}}}, {"quantity": "shift from free HCOOH's O bonded to C, in eV", "methods_and_checks": ["Plane-wave PAW DFT in VASP 6.6.1, as the difference of total energies with and without a core hole, corrected on a surface for the hole's periodic images. Each functional takes the same structure, which r²SCAN+rVV10 in our DFT code relaxed, mostly from a learned potential's proposal. Each element's binding energies are tied to one measured line, so the functionals' agreement on their size shows little, and it's their changes between members that test them. The runs have a frozen core, and on our test molecules r²SCAN's 2p shifts of Al, Si, P and S were on average 6 to 7% larger than all-electron PySCF's, by up to 0.6 eV, and some metals' were off by as large a share or more. A small shift whose initial- and final-state parts nearly cancel can be off by a larger one. A member with unlike atoms of an element gives the sort that its note names. Unless the quantity names an element, that atom can be of another element from one member to the next, as the one that binds comes first. Outside metals each face has its own zero, its vacuum level, so a change of binding energy between faces includes that of their potentials, and spectra wouldn't show it as it stands. Members can differ in their site and coverage, and their own records have the known errors."], "members": [{"member": "bare β-Ga₂O₃(010)", "note": "1s of O in HCOOH, bonded to C, and to 2 Ga of the surface; counted from free HCOOH's O bonded to C; its sort is unchecked against measurements", "HSE06": -1.46}, {"member": "hydroxylated β-Ga₂O₃(010), with 5.8 terminal OH and 5.8 bridging OH per nm²", "note": "1s of O in HCOOH, bonded to C, and to Ga of the surface; counted from free HCOOH's O bonded to C; its own record has a doubt; its sort is unchecked against measurements", "r²SCAN": -1.06, "HSE06": -1.08, "PBEsol": -1.15}]}, {"quantity": "C 1s binding energy from the clean face's vacuum level, in eV", "methods_and_checks": ["Plane-wave PAW DFT in VASP 6.6.1, as the difference of total energies with and without a core hole, corrected on a surface for the hole's periodic images. Each functional takes the same structure, which r²SCAN+rVV10 in our DFT code relaxed, mostly from a learned potential's proposal. Each element's binding energies are tied to one measured line, so the functionals' agreement on their size shows little, and it's their changes between members that test them. The runs have a frozen core, and on our test molecules r²SCAN's 2p shifts of Al, Si, P and S were on average 6 to 7% larger than all-electron PySCF's, by up to 0.6 eV, and some metals' were off by as large a share or more. A small shift whose initial- and final-state parts nearly cancel can be off by a larger one. A member with unlike atoms of an element gives the sort that its note names. Unless the quantity names an element, that atom can be of another element from one member to the next, as the one that binds comes first. Outside metals each face has its own zero, its vacuum level, so a change of binding energy between faces includes that of their potentials, and spectra wouldn't show it as it stands. Members can differ in their site and coverage, and their own records have the known errors."], "members": [{"member": "bare β-Ga₂O₃(010)", "note": "1s of C in HCOOH, bonded to H and 2 O, and to O of the surface; its sort is unchecked against measurements", "r²SCAN": 294.78, "HSE06": 294.9, "PBEsol": 294.65}, {"member": "hydroxylated β-Ga₂O₃(010), with 5.8 terminal OH and 5.8 bridging OH per nm²", "note": "1s of C in HCOOH, bonded to H and 2 O; its own record has a doubt; its sort is unchecked against measurements. Its energy was slow to settle, probably as electrons drifted into a level that the hole pulls down, so every functional's value may include some or all of that transfer.", "r²SCAN": 294.32, "HSE06": 294.68, "PBEsol": 294.1}], "agreement": {"margin": 0.1, "all methods": {"on_each_member's_sign": {"agree": 2, "disagree": 0}, "on_each_pair's_order": {"agree": 1, "disagree": 0}}, "HSE06 against r²SCAN": {"on_each_member's_sign": {"agree": 2, "disagree": 0}, "on_each_pair's_order": {"agree": 1, "disagree": 0}, "mean_difference": 0.24, "mean_absolute_difference_as_percent_of_the_mean_size": 0.1, "mean_absolute_difference_in_changes_between_members_as_percent_of_their_mean_size": 52.2}, "PBEsol against r²SCAN": {"on_each_member's_sign": {"agree": 2, "disagree": 0}, "on_each_pair's_order": {"agree": 1, "disagree": 0}, "mean_difference": -0.175, "mean_absolute_difference_as_percent_of_the_mean_size": 0.1, "mean_absolute_difference_in_changes_between_members_as_percent_of_their_mean_size": 19.6}}}, {"quantity": "shift from free HCOOH's C bonded to H and 2 O, in eV", "methods_and_checks": ["Plane-wave PAW DFT in VASP 6.6.1, as the difference of total energies with and without a core hole, corrected on a surface for the hole's periodic images. Each functional takes the same structure, which r²SCAN+rVV10 in our DFT code relaxed, mostly from a learned potential's proposal. Each element's binding energies are tied to one measured line, so the functionals' agreement on their size shows little, and it's their changes between members that test them. The runs have a frozen core, and on our test molecules r²SCAN's 2p shifts of Al, Si, P and S were on average 6 to 7% larger than all-electron PySCF's, by up to 0.6 eV, and some metals' were off by as large a share or more. A small shift whose initial- and final-state parts nearly cancel can be off by a larger one. A member with unlike atoms of an element gives the sort that its note names. Unless the quantity names an element, that atom can be of another element from one member to the next, as the one that binds comes first. Outside metals each face has its own zero, its vacuum level, so a change of binding energy between faces includes that of their potentials, and spectra wouldn't show it as it stands. Members can differ in their site and coverage, and their own records have the known errors."], "members": [{"member": "bare β-Ga₂O₃(010)", "note": "1s of C in HCOOH, bonded to H and 2 O, and to O of the surface; counted from free HCOOH's C bonded to H and 2 O; its sort is unchecked against measurements", "r²SCAN": -0.95, "HSE06": -1.01, "PBEsol": -0.94}, {"member": "hydroxylated β-Ga₂O₃(010), with 5.8 terminal OH and 5.8 bridging OH per nm²", "note": "1s of C in HCOOH, bonded to H and 2 O; counted from free HCOOH's C bonded to H and 2 O; its own record has a doubt; its sort is unchecked against measurements. Its energy was slow to settle, probably as electrons drifted into a level that the hole pulls down, so every functional's value may include some or all of that transfer.", "r²SCAN": -1.4, "HSE06": -1.23, "PBEsol": -1.49}], "agreement": {"margin": 0.1, "all methods": {"on_each_member's_sign": {"agree": 2, "disagree": 0}, "on_each_pair's_order": {"agree": 1, "disagree": 0}}, "HSE06 against r²SCAN": {"on_each_member's_sign": {"agree": 2, "disagree": 0}, "on_each_pair's_order": {"agree": 1, "disagree": 0}, "mean_difference": 0.055, "mean_absolute_difference_as_percent_of_the_mean_size": 9.8, "mean_absolute_difference_in_changes_between_members_as_percent_of_their_mean_size": 51.1}, "PBEsol against r²SCAN": {"on_each_member's_sign": {"agree": 2, "disagree": 0}, "on_each_pair's_order": {"agree": 1, "disagree": 0}, "mean_difference": -0.04, "mean_absolute_difference_as_percent_of_the_mean_size": 4.3, "mean_absolute_difference_in_changes_between_members_as_percent_of_their_mean_size": 22.2}}}, {"quantity": "shift from free HCOOH's O bonded to H and C, in eV", "methods_and_checks": ["Plane-wave PAW DFT in VASP 6.6.1, as the difference of total energies with and without a core hole, corrected on a surface for the hole's periodic images. Each functional takes the same structure, which r²SCAN+rVV10 in our DFT code relaxed, mostly from a learned potential's proposal. Each element's binding energies are tied to one measured line, so the functionals' agreement on their size shows little, and it's their changes between members that test them. The runs have a frozen core, and on our test molecules r²SCAN's 2p shifts of Al, Si, P and S were on average 6 to 7% larger than all-electron PySCF's, by up to 0.6 eV, and some metals' were off by as large a share or more. A small shift whose initial- and final-state parts nearly cancel can be off by a larger one. A member with unlike atoms of an element gives the sort that its note names. Unless the quantity names an element, that atom can be of another element from one member to the next, as the one that binds comes first. Outside metals each face has its own zero, its vacuum level, so a change of binding energy between faces includes that of their potentials, and spectra wouldn't show it as it stands. Members can differ in their site and coverage, and their own records have the known errors."], "members": [{"member": "bare β-Ga₂O₃(010)", "note": "1s of O in HCOOH, bonded to H and C; counted from free HCOOH's O bonded to H and C; its sort is unchecked against measurements", "r²SCAN": -2.96, "HSE06": -2.98, "PBEsol": -2.95}, {"member": "hydroxylated β-Ga₂O₃(010), with 5.8 terminal OH and 5.8 bridging OH per nm²", "note": "1s of O in HCOOH, bonded to H and C; counted from free HCOOH's O bonded to H and C; its own record has a doubt; its sort is unchecked against measurements", "r²SCAN": -2.47, "HSE06": -2.47, "PBEsol": -2.51}], "agreement": {"margin": 0.1, "all methods": {"on_each_member's_sign": {"agree": 2, "disagree": 0}, "on_each_pair's_order": {"agree": 1, "disagree": 0}}, "HSE06 against r²SCAN": {"on_each_member's_sign": {"agree": 2, "disagree": 0}, "on_each_pair's_order": {"agree": 1, "disagree": 0}, "mean_difference": -0.01, "mean_absolute_difference_as_percent_of_the_mean_size": 0.4, "mean_absolute_difference_in_changes_between_members_as_percent_of_their_mean_size": 4.1}, "PBEsol against r²SCAN": {"on_each_member's_sign": {"agree": 2, "disagree": 0}, "on_each_pair's_order": {"agree": 1, "disagree": 0}, "mean_difference": -0.015, "mean_absolute_difference_as_percent_of_the_mean_size": 0.9, "mean_absolute_difference_in_changes_between_members_as_percent_of_their_mean_size": 10.2}}}, {"quantity": "shift from the substrate's own line, of a surface atom that the species has changed, in eV", "methods_and_checks": ["Plane-wave PAW DFT in VASP 6.6.1, as the difference of total energies with and without a core hole, corrected on a surface for the hole's periodic images. Each functional takes the same structure, which r²SCAN+rVV10 in our DFT code relaxed, mostly from a learned potential's proposal. Each element's binding energies are tied to one measured line, so the functionals' agreement on their size shows little, and it's their changes between members that test them. The runs have a frozen core, and on our test molecules r²SCAN's 2p shifts of Al, Si, P and S were on average 6 to 7% larger than all-electron PySCF's, by up to 0.6 eV, and some metals' were off by as large a share or more. A small shift whose initial- and final-state parts nearly cancel can be off by a larger one. A member with unlike atoms of an element gives the sort that its note names. Unless the quantity names an element, that atom can be of another element from one member to the next, as the one that binds comes first. Outside metals each face has its own zero, its vacuum level, so a change of binding energy between faces includes that of their potentials, and spectra wouldn't show it as it stands. Members can differ in their site and coverage, and their own records have the known errors."], "members": [{"member": "bare β-Ga₂O₃(010)", "note": "2p3/2 of surface Ga bonded to 3 O, and to O of the species; its sort is unchecked against measurements", "r²SCAN": 0.25, "HSE06": 0.25, "PBEsol": 0.28}, {"member": "hydroxylated β-Ga₂O₃(010), with 5.8 terminal OH and 5.8 bridging OH per nm²", "note": "2p3/2 of surface Ga bonded to 5 O, and to O of the species; its own record has a doubt; its sort is unchecked against measurements", "r²SCAN": 0.2, "HSE06": 0.2, "PBEsol": 0.2}], "agreement": {"margin": 0.1, "all methods": {"on_each_member's_sign": {"agree": 2, "disagree": 0}, "on_each_pair's_order": {"agree": 0, "disagree": 0, "too_close_to_tell": 1}}, "HSE06 against r²SCAN": {"on_each_member's_sign": {"agree": 2, "disagree": 0}, "on_each_pair's_order": {"agree": 0, "disagree": 0, "too_close_to_tell": 1}, "mean_difference": 0.0, "mean_absolute_difference_as_percent_of_the_mean_size": 0.0, "mean_absolute_difference_in_changes_between_members_as_percent_of_their_mean_size": null}, "PBEsol against r²SCAN": {"on_each_member's_sign": {"agree": 2, "disagree": 0}, "on_each_pair's_order": {"agree": 0, "disagree": 0, "too_close_to_tell": 1}, "mean_difference": 0.015, "mean_absolute_difference_as_percent_of_the_mean_size": 6.7, "mean_absolute_difference_in_changes_between_members_as_percent_of_their_mean_size": null}}}]}